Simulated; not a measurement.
{"formula": "CuWO4", "space_group": "P2/c", "property": "lattice thermal conductivity", "of": {"temperature_K": 600}, "method": {"name": "the phonons' Boltzmann equation with three-phonon, four-phonon and isotope scattering but none by spins, and wave-like tunnelling between branches, on forces from r²SCAN", "program": "The DFT code, phono3py 4.13 and FourPhonon 1.3, with our own scripts for the force constants", "known_error": "In our test of r²SCAN near 300 K on 7 crystals with such strongly damped phonons, it was typically a factor of 1.4 from the measured value, and mostly too low. None of those was a metal or a magnet, or held hydrogen."}, "notes": ["The crystal is taken as perfectly ordered, and any mixing of its elements on one kind of site, as in a solid solution, would usually lower the conductivity, and greatly if their masses differ widely.", "The conductivity is a mean over directions, for the perfect lattice as it is at 0 K, whether or not that survives to this temperature.", "The force constants were fitted to the forces in 58 randomly displaced supercells, with Born charges found by perturbation theory with PBEsol+U, on the crystal as relaxed in that, with a U of 7 eV on Cu and 6.2 eV on W.", "The forces are those of the antiferromagnetic state that was calculated, at 0 K. Heat that the spins carry is left out, and so is their scattering of phonons. That scattering would lower the lattice's part, above all where the spins are disordered. In our test at 300 K, MnF₂, MnO and MnTe, and NiO and Fe₂O₃ with a U, came out at 0.7 to 1.4 times their measured conductivities, but Cr₂O₃ at 3.4 times.", "The strongest bonds set the cubic forces' share, which says little of a loosely held atom.", "The carriers' medians are weighted by the heat that each mode carries, and that of the free path needn't be the product of the other two. These medians follow whichever modes still carry the heat, so more scattering can raise them.", "Branches are counted from the lowest at each wavevector.", "The phonons' mesh has 729 wavevectors, and a listed mode's share of the heat is that of all its equivalent wavevectors together. The modes nearest Γ also stand for the longer waves that the mesh misses, so their shares, and those of the lowest frequencies, depend on the mesh. The four-phonon rates are sampled at random, so the lifetime and share of a mode that is scattered mostly that way can be far off.", "Tunnelling between branches is in the conductivity, and is left out of the shares of the heat and of the medians.", "The grains' walls are taken to scatter every phonon. The values by axis within one grain have the bulk crystal's tunnelling.", "An element's sites are numbered in the order in which the structure lists them.", "The heat capacity and the diffusivity too are the vibrations' alone.", "Wavevectors q are in the reciprocal axes of the conventional cell.", "The values leave out spin–orbit coupling.", "The remaining notes are on the crystal's structure and ground state.", "r²SCAN can choose the wrong magnetic order, or give one to a crystal that really has none."], "caution": "Some of these results are doubtful; see the notes after them.", "values": {"conductivity_W_per_m_K": 3.5, "conductivity_by_axis_W_per_m_K": {"a": 3.6, "b": 3.3, "c": 3.5}, "principal_conductivities_W_per_m_K": [2.6, 3.3, 4.7], "isotopically_pure_conductivity_W_per_m_K": 3.5, "conductivity_in_100_nm_grains_W_per_m_K": 3.0, "conductivity_by_axis_within_one_100_nm_grain_W_per_m_K": {"a": 3.0, "b": 2.7, "c": 3.0}, "frequency_below_which_heat_is_carried_in_100_nm_grains_cm-1": {"50%": 83, "90%": 441}, "percent_of_heat_by_the_lowest_three_branches_in_100_nm_grains": 60, "lattice_thermal_diffusivity_mm2_per_s": 1.0, "isochoric_heat_capacity_MJ_per_m3_K": 3.49, "heat_carriers": {"median_free_path_nm": 9.8, "median_speed_km_per_s": 2.6, "median_lifetime_ps": 3.6, "percent_of_heat_capacity_that_carries_half_the_heat": 1.3}, "frequency_below_which_heat_is_carried_cm-1": {"50%": 73, "90%": 368}, "percent_of_heat_by_frequency_cm-1": {"0 to 100": 66, "100 to 200": 13, "200 to 300": 6, "300 to 400": 6, "400 to 500": 1, "500 to 600": 2, "600 to 700": 2, "over 700": 4}, "percent_of_heat_by_branch": {"1": 18, "2": 29, "3": 21, "4": 3, "5": 2, "6": 1, "7 to 36": 28}, "modes_that_carry_the_most_heat": [{"branch": 3, "at": "q = (0, 1/9, 0)", "equivalent_wavevectors": 2, "frequency_cm-1": 41, "speed_km_per_s": 6.0, "lifetime_ps": 19, "percent_of_heat": 3.3}, {"branch": 2, "at": "q = (1/9, 1/9, 0)", "equivalent_wavevectors": 4, "frequency_cm-1": 31, "speed_km_per_s": 3.0, "lifetime_ps": 37, "percent_of_heat": 3.1}, {"branch": 3, "at": "q = (1/9, 0, 0)", "equivalent_wavevectors": 2, "frequency_cm-1": 44, "speed_km_per_s": 5.7, "lifetime_ps": 16, "percent_of_heat": 3.1}, {"branch": 3, "at": "q = (0, 1/9, 1/9)", "equivalent_wavevectors": 4, "frequency_cm-1": 57, "speed_km_per_s": 5.6, "lifetime_ps": 7.6, "percent_of_heat": 2.1}, {"branch": 2, "at": "q = (0, 0, 1/9)", "equivalent_wavevectors": 2, "frequency_cm-1": 22, "speed_km_per_s": 3.1, "lifetime_ps": 38, "percent_of_heat": 1.9}, {"branch": 2, "at": "q = (1/9, 0, −1/9)", "equivalent_wavevectors": 2, "frequency_cm-1": 30, "speed_km_per_s": 3.0, "lifetime_ps": 43, "percent_of_heat": 1.9}, {"branch": 3, "at": "q = (0, 0, 1/9)", "equivalent_wavevectors": 2, "frequency_cm-1": 40, "speed_km_per_s": 5.4, "lifetime_ps": 11, "percent_of_heat": 1.7}, {"branch": 2, "at": "q = (0, 1/9, 0)", "equivalent_wavevectors": 2, "frequency_cm-1": 21, "speed_km_per_s": 3.1, "lifetime_ps": 32, "percent_of_heat": 1.4}], "heat_capacity_weighted_anharmonic_linewidth_percent_of_frequency": 4.0, "cubic_forces_at_classical_thermal_displacements_percent_of_harmonic": 20, "four_phonon_percent_of_heat_carrying_phonons_scattering": 16, "tunnelling_percent_of_conductivity": 14}, "structure": {"cell": {"a": 4.684, "b": 5.508, "c": 5.075, "beta": 95.3}, "sites": [["Cu", "2e", 0, 0.1641, 0.25], ["W", "2f", 0.5, 0.6853, 0.25], ["O", "4g", 0.2495, 0.1089, 0.8691], ["O", "4g", 0.2804, 0.3924, 0.4205]], "relaxed_in": "r²SCAN", "starting_structure": "a calculated one from the Materials Project"}, "ground_state": {"method": "r²SCAN", "program": "dft", "energy_above_hull_meV_per_atom": 16, "magnetic_order": "antiferromagnetic"}, "notes_on_the_results": {"notes": ["The direction of the lowest principal value lies 41° from c.", "The conductivity would be 19% higher without four-phonon scattering, and unchanged in the relaxation-time approximation.", "Our own correction for the longest sound waves, which phono3py's mesh samples poorly, gives 10% of the conductivity.", "Tunnelling isn't calculated again for the mean values without four-phonon scattering, with one isotope of each element and in grains, but is held at 0.50 W/(m K).", "By the fitted force constants, the lowest optical mode at Γ is 99 cm⁻¹, moving the atoms mostly along a, with 79% of its kinetic energy on W and 13% on O (11% on O1); and the lowest mode of the waves that double the cell, at q = (0, 1/2, 0), is 57 cm⁻¹, moving the atoms mostly along a, with 73% of its kinetic energy on W, 17% on Cu and 10% on O.", "At 600 K its phonons are strongly damped. Heat then also shifts their frequencies, which is left out, and can change the value by a third or more.", "A separate calculation of its harmonic spectrum, by frozen waves, found no imaginary mode at its own wavevectors.", "The remaining notes are on the crystal's structure and ground state.", "Another structure of this formula, a measured one (COD 2101692) in space group P-1, lies 11 meV per atom below the crystal.", "Without a U, the gap in r²SCAN of a compound with moments on an open d shell can be several times too narrow."]}, "run_times": {"this_property": ["Drawing of randomly displaced supercells: 2 s on 4 vCPUs (AMD EPYC).", "r²SCAN single point, 62 runs (spin-polarised): from 33 s (72 atoms, 12 k-points) to 1.9 min (120 atoms, 12 k-points) on 16 vCPUs (AMD EPYC), summing to 65 min.", "PBEsol+U single point, 4 runs (24 atoms, spin-polarised): from 10 s (20 k-points, light settings) to 26 s (36 k-points) on 4 vCPUs (AMD EPYC), summing to 66 s.", "PBEsol+U single point (24 atoms, 144 k-points, spin-polarised): 17 s on 16 vCPUs (AMD EPYC).", "PBEsol+U search for the lowest filling of the orbitals, 2 runs (24 atoms, 12 k-points, spin-polarised, light settings): 21 s to 1.7 min each on 4 vCPUs (AMD EPYC).", "PBEsol+U relaxation (24 atoms, 36 k-points, spin-polarised, 6 steps): 17 s on 16 vCPUs (AMD EPYC).", "PBEsol+U single point with band energies, 3 runs (24 atoms, 144 k-points, spin-polarised): from 18 s (bands at 17 k-points) to 32 s (bands at 109 k-points) on 16 vCPUs (AMD EPYC), summing to 72 s.", "PBEsol+U DFPT permittivity and Born charges with their ground state (24 atoms, 60 k-points, 320-point k-mesh for the field's response in a reduced basis, spin-polarised): 7.5 min on 16 vCPUs (AMD EPYC).", "phono3py and FourPhonon, phonon Boltzmann transport with three-phonon scattering and randomly sampled four-phonon processes, after a fit of force constants to given forces (12 atoms, 729 three-phonon q-points): 6.5 min on 16 vCPUs (AMD EPYC).", "Together these used 22 vCPU-hours."]}}